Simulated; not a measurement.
{"step": "Ge–Ge + H₂O → Ge–OH + H–Ge", "site": "one of the stack's own Ge–Ge bonds", "place": "1.1 Å into the Ge from interface 1, Ge(001) under GeO₂", "stack": "GeO₂ on Ge(001)", "series": ["the reactions of one bond (at Ge89–Ge96, one of the stack's own Ge–Ge bonds) in a stack of GeO₂ on Ge(001), by the reagent"], "model": "The clean cell has 193 atoms and is 11.4 × 11.4 Å in the plane. It repeats 18 Å of Ge and 11 Å of amorphous GeO₂, with no vacuum. In the plane the Ge has r²SCAN's lattice constant (a = 5.677 Å). The film is one small, fully bonded network of about 3.6 g/cm³, which stands in for the glass. The channel's atoms with one, two and three bonds to O number 4, 4 and 0 at interface 1, and 1, 4 and 3 at interface 2. The cell is one of 48 networks that were annealed by switching bonds under a model of springs, with six H atoms on chosen sorts of site. The learned potential PET-MAD relaxed the lowest, and r²SCAN chose among eight for a low energy, a clean gap, a small field in the channel and a usual density. The cell was aged until 47 anneals and pushes with PET-MAD proposed nothing that r²SCAN put 0.01 eV lower. r²SCAN then relaxed its atoms and its period. A real interface has many local structures, and this is only one.", "method": "Plane-wave PAW DFT in our DFT code, with waves that fade out about a cutoff of 510 eV and end at 561, the one k-point (¼, ¼, ¼) and 0.01 eV of Gaussian smearing. A model of springs sketched routes for this step, with its possible partners and the sides from which they meet. A learned potential followed those, and proposed 3 routes. The meta-GGA r²SCAN took a single point at each one's top, and relaxed the ends of each, with all atoms free in a fixed lattice. It ran a climbing-image nudged elastic band of five inner images on 2 of them, and the one with about the lowest top is given, with a preference for the named bonds and for low ends. The screened hybrid HSE06 then relaxed that route's ends and band again. The values in the double range-separated hybrid HISS are single points on HSE06's structures. The values in r²SCAN+rVV10 and the GGA RPBE are single points on r²SCAN's structures. The periodic images of each stage's fitted dipole are removed by this study's own model of layered dielectrics. Every functional's start, top and end were solved with a search for lower electronic states. This is one step at one site of one model, and another mechanism can be lower. The energies have no vibrations, tunnelling or temperature.", "known_errors": "Against 10 measured activation energies of H₂'s reaction with dangling bonds and of the H's loss, with zero-point terms, HSE06 was 0.35 eV off on average (16% of their size). That missed our marks, but beat predicting no change between like cases. The others' mean misses were: HISS 0.36 eV (17%), r²SCAN 0.39 eV (18%). At the Si and Ge of a channel, its barriers counted from H₂ in the gas were on average 0.33 eV too low (21%), and its energies to free an H atom 0.48 eV too high (18%). Some of the measured barriers count from H₂ dissolved in the oxide, which could move that first error by 0.1 eV (6%) either way. Those are all in Si, SiGe, SiC or SiO₂, and no other material's, passivant's or step's energy was checked. In 162 cases drawn at random, a wider search from another seed found a top over 0.1 eV lower in r²SCAN for 11, by up to 1.05 eV (65% of its barrier). In 124 cases, VASP's r²SCAN barrier on the same structures differed by 0.01 eV on average (0.9%).", "notes": ["In r²SCAN the program warned that an end may lie above its minimum, which would make the barrier from it too low."], "conventions": "The reaction energy is the end's less the start's. Each is this route's own local minimum, with the reactants or the products side by side, and their lowest form can lie well under it. Atoms keep their numbers in the clean stack, but for added ones and the site's own H, which follow those, and z runs across the layers. Each near atom is given in one periodic image, so a bond may cross the cell's edge. An IAO charge is an atom's charge in our DFT code's intrinsic atomic orbitals.", "bonds_in_HSE06": {"broken": ["Ge89–Ge96", "O194–H196"], "formed": ["Ge89–O194", "Ge96–H196"]}, "barrier_eV": {"HSE06": 2.74, "HISS": 3.0, "r²SCAN": 2.53, "r²SCAN+rVV10": 2.49, "RPBE": 2.38}, "reverse_barrier_eV": {"HSE06": 1.13, "HISS": 1.38, "r²SCAN": 1.0, "r²SCAN+rVV10": 0.97, "RPBE": 0.71}, "reaction_energy_eV": {"HSE06": 1.61, "HISS": 1.62, "r²SCAN": 1.53, "r²SCAN+rVV10": 1.52, "RPBE": 1.68}, "eV over the neutral site alone and H₂O in the gas": {"start": {"HSE06": 0.07, "HISS": 0.02, "r²SCAN": -0.17, "r²SCAN+rVV10": -0.38, "RPBE": 0.46}, "top": {"HSE06": 2.81, "HISS": 3.02, "r²SCAN": 2.36, "r²SCAN+rVV10": 2.11, "RPBE": 2.84}, "end": {"HSE06": 1.68, "HISS": 1.64, "r²SCAN": 1.36, "r²SCAN+rVV10": 1.14, "RPBE": 2.13}}, "agreement_of_the_functionals": {"spread_of_the_barrier": "0.62 eV, or 23% of HSE06's barrier", "all_give_the_reaction_energy_one_sign": true}, "paths": {"HSE06": {"distance_along_it_angstrom": [0.0, 2.08, 3.95, 5.62, 8.57, 11.61, 14.54], "uncorrected_energy_eV": [0.0, 0.09, 0.06, 0.17, 0.92, 2.74, 1.61], "lengths_angstrom": {"Ge89–Ge96": [2.51, 2.5, 2.51, 2.52, 2.56, 3.88, 3.5], "Ge89–O194": [4.74, 4.78, 4.47, 3.83, 2.72, 1.89, 1.83], "Ge96–H196": [5.08, 3.3, 4.72, 3.86, 2.51, 1.7, 1.55], "O194–H196": [0.96, 0.96, 0.96, 0.96, 0.96, 1.19, 2.2]}}, "r²SCAN": {"distance_along_it_angstrom": [0.0, 2.34, 3.78, 5.53, 8.92, 11.97, 14.81], "uncorrected_energy_eV": [0.0, 0.14, 0.18, 0.11, 0.5, 2.53, 1.53], "lengths_angstrom": {"Ge89–Ge96": [2.51, 2.51, 2.5, 2.52, 2.57, 3.92, 3.53], "Ge89–O194": [4.76, 4.69, 4.57, 4.13, 2.76, 1.93, 1.83], "Ge96–H196": [5.08, 3.34, 3.09, 4.31, 3.01, 1.7, 1.55], "O194–H196": [0.97, 0.96, 0.97, 0.96, 0.97, 1.21, 2.2]}}}, "hydrogen's_vibrations_in_r²SCAN": {"moving_atoms_with_all_others_held": ["H196"], "harmonic_modes_per_cm": {"start": [463, 1212, 3579], "top": ["666i", 976, 1239], "end": [540, 981, 1896]}, "zero_point_energy_to_add_eV": {"barrier": {"H": -0.188, "D": -0.133}, "reverse_barrier": {"H": -0.075, "D": -0.053}, "reaction_energy": {"H": -0.114, "D": -0.081}}}, "rates": {"about": "Estimates as (kT/h) exp(−barrier/kT), with any zero-point term above, and with no entropy or tunnelling. They are for atoms that already lie as at that end, so the supply of a reactant isn't in them. A barrier under 0.15 eV has none, nor has a path with no top between its ends, or an end that is held or that lies over a dip. The isotope ratio is from the harmonic partition functions of the modes above. An error of 0.1 eV is a factor of 18 at 125 °C, and of 6 at 400 °C.", "forward at 125 °C": {"log10_per_second": {"HSE06": -19.4, "HISS": -22.7, "r²SCAN": -16.7, "r²SCAN+rVV10": -16.2, "RPBE": -14.8}, "spread_in_decades": 7.9, "rate_over_that_with_D_for_every_moving_H": 5.5}, "forward at 400 °C": {"log10_per_second": {"HSE06": -6.0, "HISS": -7.9, "r²SCAN": -4.4, "r²SCAN+rVV10": -4.1, "RPBE": -3.3}, "spread_in_decades": 4.6, "rate_over_that_with_D_for_every_moving_H": 2.9}, "reverse at 125 °C": {"log10_per_second": {"HSE06": -0.4, "HISS": -3.6, "r²SCAN": 1.2, "r²SCAN+rVV10": 1.6, "RPBE": 4.9}, "spread_in_decades": 8.5, "rate_over_that_with_D_for_every_moving_H": 2.1}, "reverse at 400 °C": {"log10_per_second": {"HSE06": 5.2, "HISS": 3.4, "r²SCAN": 6.2, "r²SCAN+rVV10": 6.4, "RPBE": 8.4}, "spread_in_decades": 5.0, "rate_over_that_with_D_for_every_moving_H": 1.7}}, "electrons_in_HSE06": {"gap of Ge, eV": 0.67, "start": {"iao_charges": {"O194": -0.77, "H195": 0.39, "H196": 0.39, "Ge89": 0.46, "Ge96": 0.45}}, "top": {"iao_charges": {"O194": -0.7, "H195": 0.39, "H196": 0.18, "Ge89": 0.82, "Ge96": 0.26}, "localised orbitals over the valence edge of Ge": [{"eV": -0.55, "spin": "both", "filling": 1.0, "largest_shares": {"Ge96": 0.17, "H196": 0.16, "O194": 0.08, "Ge87": 0.07}}]}, "end": {"iao_charges": {"O194": -0.82, "H195": 0.38, "H196": -0.13, "Ge89": 0.87, "Ge96": 0.62}}}, "ends_in_HSE06": {"start": [{"atom": "O194", "bonds_angstrom": {"H195": 0.959, "H196": 0.965}, "bond_angles_degrees": [103.6]}, {"atom": "H195", "bonds_angstrom": {"O194": 0.959}}, {"atom": "H196", "bonds_angstrom": {"O194": 0.965}}, {"atom": "Ge89", "bonds_angstrom": {"O192": 1.791, "Ge86": 2.423, "Ge83": 2.456, "Ge96": 2.508}, "bond_angles_degrees": [101.0, 103.4, 106.1, 109.0, 112.0, 124.3]}, {"atom": "Ge96", "bonds_angstrom": {"O150": 1.769, "Ge87": 2.425, "Ge88": 2.433, "Ge89": 2.508}, "bond_angles_degrees": [100.6, 106.6, 107.0, 110.0, 114.8, 116.9]}], "end": [{"atom": "O194", "bonds_angstrom": {"H195": 0.973, "Ge89": 1.826}, "bond_angles_degrees": [106.9]}, {"atom": "H195", "bonds_angstrom": {"O194": 0.973}}, {"atom": "H196", "bonds_angstrom": {"Ge96": 1.553}}, {"atom": "Ge89", "bonds_angstrom": {"O192": 1.788, "O194": 1.826, "Ge86": 2.41, "Ge83": 2.569}, "bond_angles_degrees": [87.8, 92.8, 107.9, 117.0, 123.0, 125.7]}, {"atom": "Ge96", "bonds_angstrom": {"H196": 1.553, "O150": 1.762, "Ge88": 2.393, "Ge87": 2.405}, "bond_angles_degrees": [86.3, 104.8, 108.5, 116.4, 119.1, 120.8]}]}, "near_atoms_in_HSE06_angstrom": {"start": {"H196": [-2.77, 0.94, 3.54], "O194": [-2.32, 0.56, 2.77], "Ge96": [-0.38, -1.15, -0.43], "H195": [-1.66, 1.22, 2.55], "Ge89": [1.33, 0.68, -0.25], "O150": [-1.1, -1.34, 1.17], "Ge87": [-2.26, -0.22, -1.66], "O146": [0.27, -0.27, 3.56], "Ge78": [-0.95, 1.24, -3.07], "Ge86": [0.48, 2.53, -1.58], "Ge122": [-0.36, -1.67, 2.7], "Ge83": [3.34, -0.32, -1.25], "O192": [1.26, 1.38, 1.39], "H98": [-2.69, 2.05, 0.67], "Ge131": [1.61, 0.67, 2.93], "Ge88": [0.61, -3.13, -1.44], "Ge93": [-3.56, 1.08, -0.1], "Ge75": [2.02, -1.7, -2.86], "O182": [-1.1, 3.44, 1.42], "O141": [2.97, -0.39, 2.68], "O156": [1.12, -2.6, 2.38], "Ge94": [-0.63, 4.15, -0.15], "O183": [-4.22, -1.47, 2.64], "Ge97": [-4.84, -0.31, 1.45], "O181": [-3.14, -3.71, 1.24], "Ge127": [-1.34, 4.33, 2.9], "O133": [-1.58, 3.22, 4.23], "O134": [-5.55, 1.03, 2.36], "O139": [-3.97, 1.99, 4.52], "Ge112": [-3.01, 3.26, 5.23], "Ge118": [-5.6, 1.54, 4.01]}, "top, those over 0.1 Å from the start": {"H196": [0.0, 0.0, 0.0], "O194": [-0.06, 1.05, 0.56], "Ge96": [-0.5, -1.55, -0.5], "H195": [-0.26, 0.8, 1.49], "Ge89": [1.75, 1.53, 0.26], "O150": [-1.17, -2.08, 1.09], "Ge87": [-2.3, -0.35, -1.6], "O146": [0.08, -0.21, 2.9], "Ge78": [-0.87, 1.21, -2.85], "Ge86": [0.57, 2.8, -1.53], "Ge122": [-0.36, -1.91, 2.61], "Ge83": [3.15, -0.25, -1.03], "O192": [1.95, 1.84, 2.03], "H98": [-2.72, 1.9, 0.8], "Ge131": [1.67, 0.55, 3.2], "Ge88": [0.58, -3.27, -1.7], "O182": [-1.08, 3.59, 1.42], "O141": [2.91, -0.58, 2.76], "O156": [1.13, -2.82, 2.68], "Ge94": [-0.65, 4.35, -0.13], "O183": [-4.01, -1.21, 2.69], "O181": [-3.52, -3.6, 1.3], "Ge127": [-1.34, 4.44, 2.92], "O134": [-5.69, 1.03, 2.3], "O139": [-4.09, 2.16, 4.34], "Ge112": [-3.08, 3.32, 5.15], "Ge118": [-5.68, 1.59, 3.94]}, "end, those over 0.1 Å from the start": {"H196": [0.83, -0.85, -0.35], "O194": [-0.23, 0.87, 0.5], "Ge96": [-0.58, -1.49, -0.45], "H195": [-0.58, 1.62, 1.02], "Ge89": [1.48, 1.31, 0.03], "O150": [-1.22, -1.71, 1.17], "O146": [0.21, -0.15, 3.26], "Ge78": [-0.88, 1.27, -2.98], "Ge86": [0.55, 2.76, -1.65], "Ge83": [3.16, -0.26, -1.12], "O192": [1.88, 1.86, 1.68], "H98": [-2.81, 1.94, 0.88], "Ge131": [1.74, 0.67, 2.96], "Ge88": [0.5, -3.29, -1.6], "Ge75": [1.93, -1.68, -2.81], "O141": [2.9, -0.53, 2.47], "O156": [1.09, -2.72, 2.5], "Ge94": [-0.67, 4.28, -0.21], "O183": [-4.08, -1.33, 2.67], "Ge97": [-4.95, -0.36, 1.46], "O181": [-3.26, -3.69, 1.3], "O133": [-1.52, 3.16, 4.15], "O134": [-5.66, 1.0, 2.33], "O139": [-3.96, 1.97, 4.38], "Ge112": [-2.98, 3.18, 5.13]}}, "other_routes_in_r²SCAN": ["Its top lies 0.14 eV over the given one's, and in it Ge82–Ge93 also breaks, Ge93–O194 also forms, Ge96–H196 also forms and Ge96–O194 doesn't change as named."], "run_times": ["r²SCAN relaxation in our DFT code (193 atoms): 119 s on 16 vCPUs (AMD EPYC).", "r²SCAN single point with a search for lower states in our DFT code, 4 runs (193 to 196 atoms): 159 to 640 s each on 16 vCPUs (AMD EPYC, Intel Xeon).", "sketches of the reaction's routes from a model of springs: 6 s on 2 vCPUs (Intel Xeon).", "searches for saddles and their ends with a learned potential, and not DFT (196 atoms): 25 s on one shared H100.", "r²SCAN single point in our DFT code, 3 runs (196 atoms): 63 to 155 s each on 16 vCPUs (AMD EPYC).", "r²SCAN relaxation of a reaction's end in our DFT code, 6 runs (196 atoms): 121 to 560 s each on 16 vCPUs (AMD EPYC, AMD EPYC 9755, Intel Xeon, Intel Xeon 6975P-C).", "r²SCAN elastic band in our DFT code, 2 runs (196 atoms): 1,148 to 2,300 s each on 32 vCPUs (Intel Xeon).", "HSE06 relaxation in our DFT code (193 atoms): 317 s on 32 vCPUs (AMD EPYC).", "HSE06 single point with a search for lower states in our DFT code (193 atoms): 48 s on one H200.", "HSE06 relaxation of a reaction's end in our DFT code, 2 runs (196 atoms): 251 to 1,053 s each on 32 vCPUs (Intel Xeon).", "HSE06 elastic band in our DFT code (196 atoms): 8,618 s on 32 vCPUs (AMD EPYC 9755).", "HSE06 single point with a search for lower states in our DFT code, 3 runs (196 atoms): 43 to 44 s each on one H100.", "HISS single point with a search for lower states in our DFT code, 3 runs (196 atoms): 57 to 59 s each on one H100.", "HISS single point with a search for lower states in our DFT code (193 atoms): 60 s on one H200.", "RPBE single point with a search for lower states in our DFT code, 4 runs (193 to 196 atoms): 148 to 244 s each on 16 vCPUs (AMD EPYC, Intel Xeon).", "r²SCAN+rVV10 single point with a search for lower states in our DFT code, 4 runs (193 to 196 atoms): 179 to 318 s each on 16 vCPUs (AMD EPYC, Intel Xeon).", "r²SCAN displacements of hydrogen in our DFT code, 3 runs (196 atoms): 278 to 430 s each on 16 vCPUs (Intel Xeon)."]}